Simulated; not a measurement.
{"formula": "GeSi2As3", "space_group": "C2/m", "property": "infrared spectrum", "method": {"name": "r²SCAN+rVV10, from the harmonic vibrations at Γ and the Born charges, with the response to a field in r²SCAN", "program": "dft", "known_error": "In our tests of r²SCAN on 200 measured infrared and Raman lines of 41 crystals, half of the frequencies were within 1.6% and nine in ten within 7%, soft ones worst, but no intensity was compared with a measurement."}, "notes": ["By symmetry, the optical modes are 12Ag + 6Bg, seen in Raman spectra alone; and 5Au + 10Bu, seen in infrared spectra alone.", "Only a few kinds of bond are examined in naming a mode's motion, so it may also stretch others.", "The lines are at their harmonic, transverse frequencies. Stability away from Γ wasn't calculated. Intensities are areas, averaged over directions and for a mole of the formula as it's written. A relative one has the largest as 100, and is null where symmetry forbids the line. Brackets give the direction of the field that is absorbed. Only the main shares of the kinetic energy are given."], "caution": "Some of these results are doubtful; see the notes after them.", "structure": {"cell": {"a": 16.197, "b": 3.702, "c": 9.669, "beta": 106.38}, "sites": [["Ge", "4i", 0.1322, 0, 0.416], ["Si", "4i", 0.2384, 0, 0.2878], ["Si", "4i", 0.4344, 0, 0.9093], ["As", "4i", 0.1492, 0, 0.0469], ["As", "4i", 0.1652, 0, 0.6791], ["As", "4i", 0.4656, 0, 0.6804]], "relaxed_in": "r²SCAN+rVV10", "starting_structure": "a calculated one from the Open Quantum Materials Database"}, "values": {"infrared_active_lines": 15, "strongest_line_cm-1": 365, "its_intensity_km_per_mol": 137, "total_intensity_km_per_mol": 493, "highest_polar_longitudinal_frequency_cm-1": 448, "lines": [{"frequency_cm-1": 61, "symmetry": "Ag", "relative_intensity": null, "raman_active": true, "kinetic_energy": "As 60%, Ge 27%"}, {"frequency_cm-1": 66, "symmetry": "Bg", "relative_intensity": null, "raman_active": true, "kinetic_energy": "As 59%, Ge 33%"}, {"frequency_cm-1": 69, "symmetry": "Bu (⊥ b)", "relative_intensity": 1, "raman_active": false, "kinetic_energy": "As 69%, Si 17%"}, {"frequency_cm-1": 83, "symmetry": "Ag", "relative_intensity": null, "raman_active": true, "kinetic_energy": "As 66%, Ge 29%"}, {"frequency_cm-1": 92, "symmetry": "Bg", "relative_intensity": null, "raman_active": true, "kinetic_energy": "As 70%, Si 17%"}, {"frequency_cm-1": 95, "symmetry": "Au (∥ b)", "relative_intensity": 0, "raman_active": false, "kinetic_energy": "As 68%, Si 16%, Ge 16%"}, {"frequency_cm-1": 107, "symmetry": "Au (∥ b)", "relative_intensity": 0, "raman_active": false, "kinetic_energy": "As 70%, Si 16%"}, {"frequency_cm-1": 110, "symmetry": "Bg", "relative_intensity": null, "raman_active": true, "kinetic_energy": "As 78%, Si 19%"}, {"frequency_cm-1": 113, "symmetry": "Ag", "relative_intensity": null, "raman_active": true, "kinetic_energy": "As 77%, Si 16%"}, {"frequency_cm-1": 119, "symmetry": "Ag", "relative_intensity": null, "raman_active": true, "kinetic_energy": "As 69%, Ge 20%"}, {"frequency_cm-1": 148, "symmetry": "Bu (⊥ b)", "relative_intensity": 4, "raman_active": false, "kinetic_energy": "As 83%"}, {"frequency_cm-1": 159, "symmetry": "Ag", "relative_intensity": null, "raman_active": true, "kinetic_energy": "As 91%"}, {"frequency_cm-1": 167, "symmetry": "Bu (⊥ b)", "relative_intensity": 1, "raman_active": false, "kinetic_energy": "As 81%, Si 18%"}, {"frequency_cm-1": 180, "symmetry": "Bu (⊥ b)", "relative_intensity": 0, "raman_active": false, "kinetic_energy": "As 92%"}, {"frequency_cm-1": 190, "symmetry": "Ag", "relative_intensity": null, "raman_active": true, "kinetic_energy": "As 98%"}, {"frequency_cm-1": 240, "symmetry": "Ag", "relative_intensity": null, "raman_active": true, "kinetic_energy": "As 59%, Ge 36%"}, {"frequency_cm-1": 248, "symmetry": "Bu (⊥ b)", "relative_intensity": 0, "raman_active": false, "kinetic_energy": "Ge 47%, As 46%"}, {"frequency_cm-1": 252, "symmetry": "Au (∥ b)", "relative_intensity": 36, "raman_active": false, "kinetic_energy": "Ge 50%, As 49%"}, {"frequency_cm-1": 252, "symmetry": "Bg", "relative_intensity": null, "raman_active": true, "kinetic_energy": "Ge 50%, As 49%"}, {"frequency_cm-1": 266, "symmetry": "Bu (⊥ b)", "relative_intensity": 92, "raman_active": false, "kinetic_energy": "Si 56%, As 31%"}, {"frequency_cm-1": 277, "symmetry": "Ag", "relative_intensity": null, "raman_active": true, "kinetic_energy": "Ge 61%, As 39%"}, {"frequency_cm-1": 281, "symmetry": "Bu (⊥ b)", "relative_intensity": 3, "raman_active": false, "kinetic_energy": "Ge 54%, As 28%, Si 18%"}, {"frequency_cm-1": 345, "symmetry": "Au (∥ b)", "relative_intensity": 53, "raman_active": false, "kinetic_energy": "Si 75%, As 25%", "motion": "stretches Si–As"}, {"frequency_cm-1": 357, "symmetry": "Bg", "relative_intensity": null, "raman_active": true, "kinetic_energy": "Si 80%, As 20%", "motion": "stretches Si–As"}, {"frequency_cm-1": 365, "symmetry": "Au (∥ b)", "relative_intensity": 100, "raman_active": false, "kinetic_energy": "Si 76%, As 24%", "motion": "stretches Si–As"}, {"frequency_cm-1": 367, "symmetry": "Bg", "relative_intensity": null, "raman_active": true, "kinetic_energy": "Si 76%, As 24%", "motion": "stretches Si–As"}, {"frequency_cm-1": 378, "symmetry": "Bu (⊥ b)", "relative_intensity": 35, "raman_active": false, "kinetic_energy": "Si 77%, As 15%", "motion": "stretches Si–As"}, {"frequency_cm-1": 383, "symmetry": "Ag", "relative_intensity": null, "raman_active": true, "kinetic_energy": "Si 78%", "motion": "stretches Si–As"}, {"frequency_cm-1": 402, "symmetry": "Bu (⊥ b)", "relative_intensity": 9, "raman_active": false, "kinetic_energy": "Si 82%, As 17%", "motion": "stretches Si–As"}, {"frequency_cm-1": 418, "symmetry": "Ag", "relative_intensity": null, "raman_active": true, "kinetic_energy": "Si 84%", "motion": "stretches Si–As"}, {"frequency_cm-1": 435, "symmetry": "Ag", "relative_intensity": null, "raman_active": true, "kinetic_energy": "Si 82%", "motion": "stretches Si–As"}, {"frequency_cm-1": 447, "symmetry": "Bu (⊥ b)", "relative_intensity": 25, "raman_active": false, "kinetic_energy": "Si 85%", "motion": "stretches Si–As"}, {"frequency_cm-1": 490, "symmetry": "Ag", "relative_intensity": null, "raman_active": true, "kinetic_energy": "Si 97%", "motion": "stretches Si–Si"}]}, "ground_state": {"method": "r²SCAN+rVV10", "program": "dft", "energy_above_hull_meV_per_atom": 7, "magnetic_order": "none"}, "notes_on_the_results": {"notes": ["The second strongest line, at 266 cm⁻¹, is 92% as strong as the strongest, so a small error could make them change places.", "The Born charges, as means over directions and each element's atoms, are 0.97 for Ge, 0.97 for Si and −0.97 for As. A line's dipole needn't follow from the mean Born charges, since their principal values run from 0.04 to 1.54 for Ge, from 0.06 to 1.54 for Si and from −1.60 to 0.26 for As.", "The remaining notes are on the crystal's structure and ground state.", "The crystal lies 7 meV per atom above another structure of this formula, one from OQMD in space group C2/m too but with its atoms arranged differently.", "At its size, the gap in r²SCAN+rVV10 is typically 20 to 40% too narrow, by our tests, and can be under half the real one."]}, "run_times": {"this_property": ["r²SCAN+rVV10 finite-difference Γ-point phonons with their ground state (12 atoms, 96 k-points): 2.0 min on 16 vCPUs (Intel Xeon).", "r²SCAN DFPT permittivity and Born charges with their ground state (12 atoms, 96 k-points, 432-point k-mesh for the density and further k-points of its own for the field's response): 2.4 min on 16 vCPUs (Intel Xeon).", "Together these used 70 vCPU-minutes."]}}